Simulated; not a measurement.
{"formula": "Ti3Ni12Sn", "space_group": "P4/mmm", "property": "relaxed structure and formation energy", "method": {"name": "r²SCAN", "program": "dft", "known_error": "On alloys and other crystals with few anions or none in our tests, it missed measured formation enthalpies by 0.05 eV per atom and volumes by 1.5% on average. Its competing phases and elements may have used any of our builds. Put on one zero, their energies agreed within 0.13 meV per atom in nine of ten, but about one magnetic run in fifty ended in another state."}, "notes": ["A learned potential took the relaxation's first steps, and DFT finished it. No distortion of lower symmetry was looked for, except any that an order of spins or orbitals brings, so the crystal may be unstable against one.", "The values with spin–orbit coupling rest on a further run, with no atom moved. All the others leave it out.", "The hull is built from a list of measured and predicted phases of these elements, in the same method. Most of those were relaxed by a learned potential and then loosely by DFT, which in a few left the potential's cell as it was.", "In our tests the cohesive energies of 22 transition metals missed by 0.4 eV per atom on average, and a compound carries its elements' errors in proportion.", "The states at the Fermi level are averaged over about 0.1 eV.", "A label such as Ti1 counts that element's sites, in the structure's order.", "The formation energy is relative to ω-Ti (lower in r²SCAN than its usual form), ferromagnetic fcc Ni and grey Sn.", "Our list of phases has no other structure of this formula, so none was compared.", "r²SCAN puts grey tin, the reference for Sn, about 0.1 eV per atom too far below white tin, the metal (against the real difference in Mehl et al., arXiv:2010.07168). So a metal's formation energy can be about 0.1 eV too high for each Sn atom, as our fit to measured intermetallics also finds, with a wide scatter. That changes its energy above the hull only where elemental Sn is a competing phase."], "structure": {"cell": {"a": 3.604, "c": 14.374}, "sites": [["Ti", "1a", 0, 0, 0], ["Ti", "2g", 0, 0, 0.2464], ["Ni", "1c", 0.5, 0.5, 0], ["Ni", "1d", 0.5, 0.5, 0.5], ["Ni", "2h", 0.5, 0.5, 0.2461], ["Ni", "4i", 0, 0.5, 0.1226], ["Ni", "4i", 0, 0.5, 0.3673], ["Sn", "1b", 0, 0, 0.5]], "relaxed_in": "r²SCAN", "before_relaxation": {"source": "a calculated one from the Alexandria database", "space_group": "P4/mmm", "cell": {"a": 3.641, "c": 14.558}, "sites": [["Ti", "1a", 0, 0, 0], ["Ti", "2g", 0, 0, 0.2468], ["Ni", "1c", 0.5, 0.5, 0], ["Ni", "1d", 0.5, 0.5, 0.5], ["Ni", "2h", 0.5, 0.5, 0.246], ["Ni", "4i", 0, 0.5, 0.1226], ["Ni", "4i", 0, 0.5, 0.3669], ["Sn", "1b", 0, 0, 0.5]]}}, "values": {"formation_energy_eV_per_atom": -0.378, "energy_above_hull_meV_per_atom": 5, "cohesive_energy_eV_per_atom": 4.95, "band_gap_eV": 0.0, "states_at_fermi_level_per_eV_per_atom": 0.11, "unenhanced_sommerfeld_coefficient_mJ_per_K2_per_mol_of_atoms": 0.26, "density_g_per_cm3": 8.6, "volume_Å3_per_atom": 11.67, "magnetic_order": "none", "formation_energy_with_spin_orbit_eV_per_atom": -0.378, "band_gap_with_spin_orbit_eV": 0.0, "states_at_fermi_level_with_spin_orbit_per_eV_per_atom": 0.11, "dimensions_of_bonding": 3, "is_polar": false, "nearest_neighbours_Å": {"Ti–Ni": 2.5, "Ni–Ni": 2.51, "Ni–Sn": 2.55}, "neighbours": {"Ti1 and Ti2": "12 Ni at 2.50 to 2.55 Å [cuboctahedron]", "Ni1, Ni3 and Ni4": "8 Ni at 2.51 to 2.55 Å and 4 Ti at 2.52 to 2.55 Å [cuboctahedron]", "Ni2": "4 Sn at 2.55 Å and 8 Ni at 2.62 Å [cuboctahedron]", "Ni5": "2 Ti at 2.50 Å, 8 Ni (2 at 2.51, 4 at 2.55 and 2 at 2.62 Å) and 2 Sn at 2.62 Å [cuboctahedron]", "Sn": "12 Ni (4 at 2.55 and 8 at 2.62 Å) [cuboctahedron]"}, "shortest_distances_of_other_pairs_Å": {"Ti–Ti": 3.54, "Sn–Sn": 3.6, "Ti–Sn": 3.65}, "lowest_mixture_of_other_formulas": [{"formula": "TiNi3", "space_group": "P6_3/mmc", "share_of_atoms": 0.75, "formation_energy_eV_per_atom": -0.465, "structure_is_from": "the Materials Project"}, {"formula": "Ni3Sn2", "space_group": "Pnma", "share_of_atoms": 0.156, "formation_energy_eV_per_atom": -0.215, "structure_is_from": "the Materials Project"}, {"formula": "Ni", "share_of_atoms": 0.094}], "energy_above_that_mixture_meV_per_atom": 5}, "notes_on_the_results": {"notes": ["The relaxed crystal is itself among the listed phases, one from Alexandria.", "No lower state came from starting with parallel spins."]}, "run_times": {"relaxation_and_ground_state": ["The learned potential PET-OMat, first guess at the structure, which DFT may not use (16 atoms): 7 s on 4 vCPUs (Intel Xeon).", "r²SCAN single point, 4 runs (16 atoms): from 12 s (50 k-points, spin-polarised) to 31 s (196 k-points, spin-polarised, light settings) on 4 vCPUs, summing to 82 s.", "r²SCAN single point (16 atoms, 1,176 k-points): 16 s on 16 vCPUs (AMD EPYC).", "r²SCAN relaxation (16 atoms, 200 k-points, 5 steps): 8 s on 16 vCPUs (AMD EPYC).", "r²SCAN single point with band energies (16 atoms, 256 k-points, bands at 141 k-points): 12 s on 16 vCPUs (AMD EPYC).", "r²SCAN single point with density of states (16 atoms, 98 k-points, 784-point k-mesh for the density of states): 8 s on 16 vCPUs (AMD EPYC).", "r²SCAN+SOC single point with density of states (16 atoms, 98 k-points, 784-point k-mesh for the density of states): 37 s on 16 vCPUs (AMD EPYC).", "Together these used 28 vCPU-minutes."]}}